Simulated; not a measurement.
{"formula": "CaFeTi2N4", "space_group": "Cmcm", "property": "band gap", "method": {"name": "HSE06, without phonons or spin–orbit coupling", "program": "dft", "known_error": "In our tests HSE06 left no gap in two magnets that are measured to have one of about 1 eV or more."}, "notes": ["The calculation keeps the crystal's symmetry, so it could miss a gap that needs orbitals or charges to order, or atoms to pair.", "The remaining notes are on the crystal's structure and ground state.", "r²SCAN can give a metal moments that are too large, or that the real one lacks, and can choose the wrong order."], "caution": "The crystal's structure or ground state is in some doubt; see the notes after the results.", "values": {"band_gap_eV": 0.0}, "structure": {"cell": {"a": 3.064, "b": 10.546, "c": 10.797}, "sites": [["Ca", "4c", 0, 0.1084, 0.25], ["Fe", "4c", 0, 0.8407, 0.25], ["Ti", "8f", 0, 0.3686, 0.0386], ["N", "4a", 0, 0, 0], ["N", "4c", 0, 0.4372, 0.25], ["N", "8f", 0, 0.2634, 0.6078]], "relaxed_in": "r²SCAN", "starting_structure": "a calculated one from the Alexandria database"}, "ground_state": {"method": "r²SCAN", "program": "dft", "energy_above_hull_meV_per_atom": 56, "band_gap_eV": 0.0, "magnetic_order": "antiferromagnetic"}, "notes_on_the_results": {"notes": ["The remaining notes are on the crystal's structure and ground state.", "In its magnetic order, a distortion shifts atoms by up to 0.02 Å, which is averaged out in the structure that is given.", "Without a U, r²SCAN may turn an insulating nitride with moments into a metal: in our tests HSE06 opened a gap of over 0.3 eV in 12 of 40 such metals."]}, "run_times": {"this_property": ["HSE06 single point with band energies, 2 runs (32 atoms, 48 k-points, bands at 11 k-points, spin-polarised): 57 to 99 s each on 32 vCPUs (AMD EPYC).", "PBEsol+U single point, 2 runs (32 atoms, 10 k-points, spin-polarised): 16 to 24 s each on 4 vCPUs (Intel Xeon).", "PBEsol+U search for the lowest filling of the orbitals (32 atoms, 10 k-points, spin-polarised, light settings): 4.1 min on 4 vCPUs (Intel Xeon).", "Together these used 1.7 vCPU-hours."]}}